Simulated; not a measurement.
{"formula": "LiLaCl4", "space_group": "I4_1/a", "property": "Bader charges", "method": {"name": "r²SCAN+rVV10, with Bader's analysis of the density", "program": "our DFT code", "known_error": "In our tests on over 100 crystals, our DFT code's and VASP's mean charges of an element differed by 0.01 e in the median, and by about 0.3 e at most, in perchlorates, where our DFT code's match a calculation with all the electrons."}, "notes": ["A Bader charge is not an oxidation state: in a salt it's usually smaller, and in an alloy it also counts how the atoms share the space.", "Our own script averages the atoms' charges, and gives any maximum of the density on a bond between two like atoms of a non-metal or metalloid to those atoms.", "The remaining notes are on the crystal's structure and ground state.", "The gap of a halide in r²SCAN+rVV10 is typically 25 to 35% too narrow, by our tests."], "structure": {"origin_choice": 2, "cell": {"a": 6.552, "c": 13.622}, "sites": [["Li", "4a", 0, 0.25, 0.125], ["La", "4b", 0, 0.25, 0.625], ["Cl", "16f", 0.1658, 0.0231, 0.7931]], "relaxed_in": "r²SCAN+rVV10", "starting_structure": "a calculated one, made by putting other elements into a structure from the Materials Project or the Crystallography Open Database and relaxing it with the learned potential PET-OMat"}, "values": {"mean_charges_e": {"Li": 0.91, "La": 2.15, "Cl": -0.76}, "mean_basin_volumes_Å3": {"Li": 3.7, "La": 19.9, "Cl": 30.6}}, "ground_state": {"method": "r²SCAN+rVV10", "program": "our DFT code", "energy_above_hull_meV_per_atom": 23, "magnetic_order": "none"}, "run_times": {"this_property": ["Our DFT code, r²SCAN+rVV10 single point with Bader charges (12 atoms, 128 k-points): 18 s on 4 vCPUs (Intel Xeon)."]}}